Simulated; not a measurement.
{"formula": "Bi3NbO7", "space_group": "C222_1", "property": "band gap", "method": {"name": "HSE06, without phonons or spin–orbit coupling, but for the values that name the coupling", "program": "dft", "known_error": "In our tests on 25 oxides of early transition metals to which it gave 2 to 4 eV, HSE06 missed the measured gap, mostly an edge of absorption, by 0.4 eV on average, and was usually too wide."}, "notes": ["The change that spin–orbit coupling makes to the gap is from HSE06 made self-consistent with it.", "Coordinates of k are in the reciprocal axes of the conventional cell."], "caution": "The crystal's structure or ground state is in some doubt; see the notes after the results.", "values": {"band_gap_eV": 3.05, "gap_type": "indirect", "valence_top_at": "zone-boundary point k = (0.5, 0.5, 0)", "conduction_bottom_at": "zone-boundary point k = (0, 1, 0)", "least_direct_gap_eV": 3.16, "least_direct_gap_at": "zone-boundary point k = (0, 1, 0)", "band_gap_with_spin_orbit_eV": 2.84, "least_direct_gap_with_spin_orbit_eV": 2.97}, "structure": {"cell": {"a": 7.881, "b": 10.914, "c": 7.612}, "sites": [["Bi", "4a", 0.049, 0, 0], ["Bi", "8c", 0.2381, 0.2564, 0.7586], ["Nb", "4a", 0.5067, 0, 0], ["O", "4b", 0, 0.1354, 0.25], ["O", "4b", 0, 0.5543, 0.25], ["O", "4b", 0, 0.8622, 0.25], ["O", "8c", 0.1601, 0.3701, 0.0537], ["O", "8c", 0.2039, 0.3849, 0.4616]], "relaxed_in": "r²SCAN", "starting_structure": "a calculated one from the Alexandria database"}, "ground_state": {"method": "r²SCAN", "program": "dft", "energy_above_hull_meV_per_atom": 17, "band_gap_eV": 2.34, "band_gap_with_spin_orbit_eV": 2.19, "magnetic_order": "none"}, "notes_on_the_results": {"notes": ["The remaining notes are on the crystal's structure and ground state.", "The crystal lies 17 meV per atom above another structure of this formula, one built by analogy with a form of Sm₃NbO₇, in space group P-1."]}, "run_times": {"this_property": ["HSE06 single point with band energies, 2 runs (22 atoms): 41 s (3×3×3 k-mesh, bands at 3 k-points) and 62 s (45 k-points, bands at 4 k-points) on 16 vCPUs (AMD EPYC).", "HSE06+SOC single point with band energies (22 atoms, 3×3×3 k-mesh, bands at 3 k-points): 5.3 min on 16 vCPUs (AMD EPYC).", "Together these used 1.9 vCPU-hours."]}}